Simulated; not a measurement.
{"fragment": "Al(CH3)2Cl", "formula": "AlC2H6Cl", "covered_by": "CH2CHCH2*, 3 in the cell, or 3.0 a nm²", "face": "RhAl(110)", "about": "Part of a network of reactions for the thermal atomic layer deposition of RhAl on itself. The slab was cut from the crystal at rev-vdW-DF2's lattice (a = 2.990 Å), and is 6.4 Å thick, with its lowest 50% of atoms held and Al and Rh outermost. In rev-vdW-DF2 it had the lowest surface energy of 8 endings of 5 low-index faces that aren't polar, each in its smallest cell, at chemical potentials midway between those of the film's equilibria with its two neighbouring solids. In rev-vdW-DF2's tests of this slab with Cl, CO and an adatom, a finer k-mesh than the energies' moved an energy of adsorption by up to 0.04 eV (2.3%), a wider cell (where the site was the same) by 0.009 eV (0.5%), and more held layers by 0.06 eV (3.7%), where the percentages are of those energies' mean size.", "method": "Plane-wave PAW DFT in our DFT code. rev-vdW-DF2 made the structures and vibrations, from starts that learned potentials proposed, and r²SCAN+rVV10, optB88-vdW and RPBE are single points on those structures. optB88-vdW is close kin to rev-vdW-DF2, so their agreement shows little. RPBE has no dispersion, so it binds large fragments too weakly, to the slab and to each other. A star marks what is adsorbed. Energies are electronic, with no zero-point energy unless they say so. PET-MAD ran with D3 dispersion. The slab is Al32Rh32, with its lowest 32 atoms held, in a cell of 1.01 nm² by 25 Å, with a dipole correction. Its k-mesh is 2×2 shifted for structures and 3×3 for energies, which are extrapolated from a Gaussian smearing of 0.2 eV. Each energy had a search for lower electronic states. rev-vdW-DF2's also tested for a magnet, and the other methods have spin only where it found one. In a bond or a structure the slab's atoms are marked (s) and the layer's (l), and z is from the slab's highest atom under the layer alone. Atoms count as bonded within 1.22 times the sum of their covalent radii plus 0.1 Å, and hollows of different stacking aren't told apart. Wavenumbers are with the slab held still, so by the reduced mass the stretch of a bond to one of its atoms is too low, by up to about half where that atom is much the lighter. The layer is held still too, so the stretch of a heavy atom's bond to one of its light atoms can be several times too low. The layer's copies are spectators, and whatever the equation names is added to them. Every structure has that same count, which stay whole on the slab but are arranged anew, and its energy is taken against the layer alone, as its own search arranged it, which needn't be the lowest way. What is added can squeeze the spectators into the rest of a small cell, which can cost more than on a wide face at this coverage. Only a metal atom that is added, bare or in a complex, may bond to spectators, and not if one of its ligands is their like. Any other bond to one counts as another species, and so as another step. Whether such a layer would form, or last at a process's temperature, isn't tested here.", "the_layer_alone_in_rev-vdW-DF2": {"copies_by_their_bonds": {"C to 1 Rh (×3)": 3}}, "known_errors": ["Against 9 binding energies of H, O and small molecules on Ru, Rh and Ir, derived from measurements, the mean absolute error was 0.33 eV (29% of the mean size) in rev-vdW-DF2, 0.49 (43%) in r²SCAN+rVV10, 0.33 (29%) in optB88-vdW and 0.29 (25%) in RPBE. In rev-vdW-DF2, all of them were too strong. RPBE's error is mostly that of NH₃ and two alkanes, which it binds too weakly or not at all. In rev-vdW-DF2, 7 differences between them of over 0.2 eV (0.61 on average) were 25% off, and 100% had the right sign. So rev-vdW-DF2 missed our pass mark (0.2 eV and 25%, with differences under 50% off and 85% right in sign). Trends between faces are barely tested. No measured case had a halogen, a precursor or a large ligand, or was on Mo or a compound.", "In all 26 whole reactions that were checked against tabulated enthalpies (of metal halides, carbonyls and RuO₄), all four methods put the way from the gaseous precursor to the film too far uphill, by a mean 1.6 to 1.9 eV a molecule (47% to 57% of the mean size). Their spread doesn't show this error, and how it's shared among the steps is unknown.", "That check is of clean faces. Among spectators only two values were checked, water's binding among O on Ru and CO's barrier to burning among O on Rh (with 0.44 of a layer, against the measured 0.5), and the mean absolute error was 0.18 eV (20% of the mean size) in rev-vdW-DF2, 0.33 (37%) in r²SCAN+rVV10, 0.18 (21%) in optB88-vdW and 0.27 (30%) in RPBE. These are too few for a pass.", "A lower arrangement may exist. A fragment that is no step's reactant has seldom had such a start.", "Of 161 random states and tops on covered faces, a search twice as long from another seed found one lower by over 0.1 eV for 29 (18%), by 1.12 eV at most, and only a higher one for 25. It found one for 1 of the 2 that had none.", "In 14 random cases with no spin in the narrower cells, VASP's r²SCAN+rVV10 gave the saddles' heights over their two ends within 0.008 eV of this program's on average (1.0% of their mean size), and 0.04 eV at worst."], "search": "The learned potential PET-MAD relaxed 56 starts, and then 32 changes to the lowest. The starts brought the free molecule down onto the layer or into a hole in it, or took its poses from the clean face, so a lower form may lie behind a barrier. Another learned potential relaxed the lowest again. DFT relaxed 6 of the proposed structures.", "reaction": "Al(CH3)2Cl(g) → Al(CH3)2Cl*", "its_energy_eV": {"covered": {"rev-vdW-DF2": -1.47, "r²SCAN+rVV10": -1.72, "optB88-vdW": -1.52, "RPBE": 0.05, "range": "1.77 eV, 149% of their mean size (0.25 eV without RPBE)", "signs": "differ, but only by RPBE's"}, "clean": {"rev-vdW-DF2": -1.62, "r²SCAN+rVV10": -1.86, "optB88-vdW": -1.57, "RPBE": -0.56}}, "rise_from_the_clean_face_eV": {"rev-vdW-DF2": 0.15, "r²SCAN+rVV10": 0.14, "optB88-vdW": 0.04, "RPBE": 0.61, "range": "0.57 eV, 243% of their mean size (0.11 eV without RPBE)", "signs": "agree"}, "entrance": "PET-MAD pressed the molecule through the layer onto the slab and lifted it off in several ways, and DFT relaxed only the highest point of the lowest one or two, with the height of its centre held and springs that keep its bonds from stretching far, which can raise it. A point whose layer then moved by over 0.8 Å is passed over, so the easiest way in may be lower. It lay 4.5 Å from the slab, and at -0.28 eV against the free molecule in rev-vdW-DF2. So no clear barrier over the gas was seen, but the potential may hide one further in. The layer moved by up to 0.3 Å in that relaxation, so a point further in may lie higher.", "in_rev-vdW-DF2": {"bonded": "Al to 1 Rh; Cl to 1 Rh", "bonded_on_the_clean_face": "Al to 2 Al and 2 Rh; C to 1 Rh; Cl to 1 Al", "bonds_to_the_slab_Å": {"Al1–Rh(s)": [2.58], "Cl10–Rh(s)": [2.55]}, "own_bonds_Å": {"Al1–C2": 1.99, "Al1–C6": 2.0, "Al1–Cl10": 2.35}, "bader_charge_e": -0.03, "bader_charges_e": {"Al1": 2.14, "C2": -0.66, "C6": -0.67, "Cl10": -0.7}, "work_function_eV": {"the_layer_alone": 3.93, "with_it": 4.43}, "wavenumbers_cm-1": "69 82 91 126 133 153 163 195 205 227 241 288 549 558 591 620 643 683 1145 1162 1391 1398 1403 1410 2916 2916 2984 2987 3007 3007", "to_the_nearest_spectators_Å": ["H8–H(l) 2.01", "Cl10–H(l) 2.61", "Al1–H(l) 2.91"], "structure_Å": "Al1 0.00 0.00 2.37; C2 -1.45 0.94 3.37; H3 -1.00 1.24 4.33; H4 -2.32 0.32 3.60; H5 -1.80 1.86 2.87; C6 0.85 -1.32 3.60; H7 0.58 -1.01 4.63; H8 1.95 -1.32 3.55; H9 0.52 -2.37 3.49; Cl10 1.52 1.79 2.46; Rh(s) -0.29 -0.58 -0.12; Rh(s) 1.40 1.81 -0.08; H(l) 2.51 -2.92 2.46; H(l) 3.51 0.08 2.39; H(l) -1.51 -2.47 2.60"}, "run_times": ["a search for a fragment's layers with the learned potential PET-MAD (144 atoms): 6,071 s on 16 vCPUs (AMD EPYC).", "anneals by molecular dynamics, and relaxations with a learned potential, and not DFT (88 atoms): 100 s on one shared H100.", "relaxations with a learned potential, and not DFT, 2 runs (88 to 98 atoms): 2 s each on one shared H100.", "rev-vdW-DF2 relaxation of a slab in our DFT code, 10 runs (88 to 98 atoms): 86 to 631 s each on 16 vCPUs (AMD EPYC, Intel Xeon).", "rev-vdW-DF2 single point on a slab in our DFT code, with a search for lower electronic states, 7 runs (88 to 98 atoms): 27 to 760 s each on 16 vCPUs (AMD EPYC, Intel Xeon).", "a search for a fragment's poses with the learned potential PET-MAD (74 atoms): 613 s on 16 vCPUs (AMD EPYC).", "a search for a fragment's poses among spectators with the learned potential PET-MAD (98 atoms): 923 s on 16 vCPUs (Intel Xeon).", "r²SCAN+rVV10 single point on a slab in our DFT code, with a search for lower electronic states, 4 runs (88 to 98 atoms): 109 to 335 s each on 16 vCPUs (AMD EPYC, Intel Xeon).", "optB88-vdW single point on a slab in our DFT code, with a search for lower electronic states, 4 runs (88 to 98 atoms): 39 to 63 s each on 16 vCPUs (AMD EPYC, Intel Xeon).", "RPBE single point on a slab in our DFT code, with a search for lower electronic states, 4 runs (88 to 98 atoms): 32 to 95 s each on 16 vCPUs (AMD EPYC, Intel Xeon).", "rev-vdW-DF2 force constants of an adsorbate by finite differences in our DFT code, 2 runs (98 atoms): 435 to 670 s each on 16 vCPUs (Intel Xeon).", "rev-vdW-DF2 relaxation with a molecule's height held in our DFT code, with the learned potential PET-MAD choosing the steps, 2 runs (98 atoms): 114 to 171 s each on 16 vCPUs (AMD EPYC, Intel Xeon)."]}